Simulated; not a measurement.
{"formula": "Mn2Pd9Zn", "space_group": "P4/mmm", "property": "orbital make-up of the electronic states", "method": {"name": "r²SCAN, with Löwdin's projections of the states", "program": "our DFT code", "known_error": "In our tests on 61 crystals, our DFT code and VASP agreed within 0.05 eV on a centre and 1 point on a share nine times in ten, but another choice of orbitals often changes a share by 10 to 60% of itself, and typically moves a centre by 0.1 eV, or by 0.3 for an early metal's d and 0.7 for a metal's p."}, "notes": ["Our DFT code projects the states on free atoms' orbitals, made orthogonal by Löwdin's method, and our own script averages over energy, so counts and shares are approximate.", "A shell's centre is the mean energy of the middle 80% of its filled states, over all its element's atoms, and its marks are the means around their 10% and 90% points. Its count includes its share of the bonds, so a formally empty shell has one too.", "In our tests against measurement (in arXiv:1505.05245 and arXiv:2007.11150), r²SCAN put the d states of Zn and Cd 1.6 to 3.2 eV too high.", "Energies are from the Fermi level, and states are counted down to −12 eV, or −17 for Zn 3d. A shell may have gaps between its marks, so its centre is a mean and needn't be a level. Weight in a distant band can pull a mark far out, and the centre too.", "Densities of states are of both spins, and are converged to about 5%, except beside narrow peaks and in dips. Those at the Fermi level are averaged over about 0.1 eV, so beside a steep edge they take in its tail.", "The rest of the states lies in shells that aren't named, such as most elements' outer s, or in no orbital, as between the atoms. Most metals' empty p shells aren't projected on, so their neighbours' counts and shares take in part of that weight.", "The remaining notes are on the crystal's structure and ground state.", "r²SCAN can give a metal moments that are too large, or that the real one lacks, and can choose the wrong order."], "values": {"filled_shells": {"Mn 3d": {"electrons_per_atom": 5.4, "centre_eV": -2.91, "lower_mark_eV": -4.7, "upper_mark_eV": -1.1}, "Pd 4d": {"electrons_per_atom": 9.4, "centre_eV": -2.67, "lower_mark_eV": -4.6, "upper_mark_eV": -0.8}, "Zn 3d": {"electrons_per_atom": 10.0, "centre_eV": -6.98, "lower_mark_eV": -7.1, "upper_mark_eV": -6.4}}, "states_at_the_fermi_level_per_eV_per_atom": 0.89, "mean_states_per_eV_per_atom_in_ranges_from_the_fermi_level": {"−1.5 to 0 eV": 1.42, "−0.3 to 0 eV": 1.02, "0 to 0.3 eV": 0.63, "0 to 1.5 eV": 0.32}, "shares_at_the_fermi_level_percent": {"Pd 4d": 79, "Mn 3d": 4, "the rest": 16}, "states_at_the_fermi_level_per_eV_per_atom_of_its_element": {"Mn 3d": 0.22, "Pd 4d": 0.94, "Zn 3d": 0.012}}, "structure": {"cell": {"a": 3.89, "c": 11.69}, "sites": [["Mn", "2g", 0, 0, 0.3313], ["Pd", "1c", 0.5, 0.5, 0], ["Pd", "2e", 0, 0.5, 0.5], ["Pd", "2h", 0.5, 0.5, 0.3332], ["Pd", "4i", 0, 0.5, 0.1652], ["Zn", "1a", 0, 0, 0]], "relaxed_in": "r²SCAN", "starting_structure": "a calculated one from the Alexandria database"}, "ground_state": {"method": "r²SCAN", "program": "our DFT code", "energy_above_hull_meV_per_atom": 19, "magnetic_order": "antiferromagnetic"}, "notes_on_the_results": {"notes": ["Within 1.5 eV of the Fermi level the density of states, per eV and atom and averaged over about 0.1 eV, is highest (2.13) at −1.45 eV. Within 1.5 eV of the Fermi level it is lowest (0.16) at +1.40 eV."]}, "run_times": {"this_property": ["Our DFT code, r²SCAN single point with density of states (24 atoms, 243 k-points, 867-point k-mesh for the density of states, spin-polarised): 94 s on 16 vCPUs (AMD EPYC)."]}}